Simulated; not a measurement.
{"formula": "ErZnGa", "space_group": "P6_3mc", "property": "phonon-limited electrical resistivity", "method": {"name": "Harmonic phonons and their coupling to the electrons by linear response in r²SCAN, without spin–orbit coupling, and then the Boltzmann equation, whose result our own script scales to the converged plasma energy", "program": "our DFT code", "known_error": "In our tests it gave 0.35 to 1.6 times the measured resistivities of 37 compounds, and typically 0.85 times, but no crystal in those tests has 4f moments."}, "notes": ["The mesh of phonons stands for a supercell 13 Å wide. The electrons' smearing of 0.4 eV, with which the phonons were calculated, can hide a weak charge-density wave. For the sums over the Fermi surface, the phonons and their coupling were interpolated onto a much denser mesh.", "The resistivity that is given without an axis is the inverse of the conductivity's mean over directions, the mean free path is a mean too, and the plasma energy a root mean square.", "The 4f moments of Er, which would scatter the carriers too, are left out.", "In our tests on 20 superconductors, λ in r²SCAN was typically 1.5 times the value inferred from experiment.", "The remaining notes are on the crystal's structure and ground state.", "Er is calculated as trivalent, with its 4f electrons held in the core, so their moment and levels are left out. Its PAW file is pslibrary's, regenerated with an added f projector that was set by agreement with VASP."], "caution": "The crystal's structure or ground state is in some doubt; see the notes after the results.", "structure": {"cell": {"a": 4.351, "c": 7.054}, "sites": [["Er", "2a", 0, 0, 0], ["Zn", "2b", "1/3", "2/3", 0.2098], ["Ga", "2b", "1/3", "2/3", 0.7845]], "relaxed_in": "r²SCAN", "starting_structure": "a calculated one from the Materials Project"}, "values": {"resistivity_300K_microohm_cm": 17, "resistivity_by_axis_300K_microohm_cm": {"a": 13, "c": 50}, "resistivity_rise_300K_percent_per_K": 0.36, "resistivity_77K_microohm_cm": 2.9, "resistivity_of_8nm_wire_along_best_of_three_axes_300K_microohm_cm": 42, "current_weighted_mean_free_path_300K_nm": 29, "drude_lifetime_300K_fs": 41, "electronic_thermal_conductivity_by_wiedemann_franz_300K_W_per_m_K": 43, "plasma_energy_eV": 2.6, "plasma_energy_by_axis_eV": {"a": 3.0, "c": 1.6}, "root_mean_square_fermi_speed_1e6_m_per_s": 0.68, "states_of_both_spins_at_fermi_level_per_eV_per_atom": 0.11, "electron_phonon_coupling_lambda": 0.1, "transport_electron_phonon_coupling": 0.1, "phonon_energy_below_which_half_of_the_transport_coupling_lies_meV": 16, "phonon_energy_below_which_half_of_the_resistivity_at_77K_lies_meV": 15}, "ground_state": {"method": "r²SCAN", "program": "our DFT code", "energy_above_hull_meV_per_atom": 0, "magnetic_order_without_4f_moments": "none"}, "repeats": [{"of": "the Boltzmann equation for a metal", "report": ["Resistivity: VASP repeated it on the same r²SCAN crystal, by moving atoms in a supercell of 108 atoms, 13.0 Å wide, and worked out the matrix elements between 600 points of the Fermi surface. From those, our own solver of the Boltzmann equation gives 17.6 μΩ cm. It is 13.3 in the plane of a and b, and 50.3 along c. By Ziman's formula it rises by 0.357% per K, and falls to 2.9 μΩ cm at 77 K. VASP's bands give a plasma energy of 2.63 eV, and so a lifetime of 40.0 fs. Scaled to that resistivity, our DFT code's mean free path would be 28.3 nm. The wire wasn't repeated.", "The f projector that our DFT code uses for Er was set by agreement with VASP, so the two codes aren't wholly independent here.", "VASP took the crystal as our DFT code had relaxed it, so that structure is unchecked. The mean free path is our DFT code's own, scaled by the ratio of the two codes' resistivities. VASP's values come from a supercell of 108 atoms, 13.0 Å wide, with phonons that are interpolated plainly. The repeat's resistivity is from our own solver of the Boltzmann equation, on VASP's matrix elements."], "run_times": {"this_calculation": ["Our DFT code, r²SCAN DFPT electron–phonon coupling with its ground state and Boltzmann resistivity (6 atoms, 486 k-points, 18-point q-mesh, 9,216-point fine k- and q-mesh): 14 min on 60 vCPUs (Intel Xeon)."]}}], "notes_on_the_results": {"notes": ["In μΩ cm, the resistivity is 1207 times the transport coupling, λ_tr, over the square of the plasma energy in eV, times 0.96 for how fully 300 K excites the phonons, and times 0.99 for the rest: the current favours the states that scatter least, and the bands change within kT of the Fermi level. The rise with temperature and the value at 77 K are by Ziman's formula, which at 77 K lay 10 to 80% above the full Boltzmann equation in our tests.", "The wire is a square one along a, the best of three directions at right angles, whose walls scatter every electron diffusely. Wires in other directions may differ: in our two tests on cubic metals, they gave up to 7% more in NiAl, and about twice as much in ReO₃.", "The mean free path isn't scaled to the converged plasma energy, and its convergence with the mesh for the Fermi surface wasn't checked. With an eighth of the points on the mesh for the Fermi surface, the resistivity comes out 2% higher, and changes by up to 2% along single directions, and the wire's differs by 1%. The full mesh's density of states is within 3% of the converged one. The phonons' own mesh wasn't refined. At q = (0.5, 0, 0) and q = (0.5, 0, 0.5) in the reciprocal axes of the cell that is given, where a distortion would double the primitive cell, the phonons are merely interpolated, so an instability there could be missed.", "The remaining notes are on the crystal's structure and ground state.", "Learned potentials relaxed some other structures of this formula and put them higher, and DFT didn't calculate them, so one may still be lower."]}, "run_times": {"this_property": ["Our DFT code, r²SCAN single point, 2 runs (6 atoms): 8 s (108 k-points) and 16 s (1,008 k-points) on 4 vCPUs (AMD EPYC).", "Our DFT code, r²SCAN relaxation (6 atoms, 486 k-points, 3 steps): 19 s on 4 vCPUs (AMD EPYC).", "Our DFT code, r²SCAN DFPT electron–phonon coupling with its ground state, Boltzmann resistivity and Eliashberg equations (6 atoms, 486 k-points, 18-point q-mesh, 9,216-point fine k- and q-mesh): 10 min on 60 vCPUs (Intel Xeon).", "Together these used 10 vCPU-hours."]}}